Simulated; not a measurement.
{"series": "Wet etching by NH₃, with 3 further water molecules: Si(SiH₃)–SiH₃, with H or F on the centre", "what_changes": "the number of F groups on the centre", "about": "These values are gathered from the members' own records, and the series may have further members that aren't given here. A pair of members is compared in the methods that have both. The methods disagree on it if two put it in opposite orders, each by more than any stated margin, and it's otherwise too close to tell if one is within that margin. Signs are counted likewise. A percentage is null where the mean size is within the margin. Agreement between methods doesn't show that they're right.", "quantities": [{"quantity": "the free-energy barrier at 25 °C, in kJ/mol, as the largest rise from the separate reactants, their complex or an intermediate", "methods_and_checks": ["Each cluster is a free molecule, whose name gives the bond that breaks after a dash, or as atoms 1 and 2 of its SMILES, and one step's rate isn't a film's etch rate. The functionals' values are def2-TZVPD single points by PySCF 2.15.1, in SMD water unless another continuum is named, on B3LYP-D4's structures, which a learned potential proposed, and with B3LYP-D4's vibrations. Any CCSD(T) is Psi4 1.11's DLPNO, with MP2's correction to the basis limit and ωB97M-V's solvation. The separate reactants are the cluster alone, and the etchant with its waters, each at 1 mol/L but for water, which is pure. Every method's barrier is along the path whose top is the lowest found by ωB97M-V, though it may start from a minimum beside that path, and every method's highest free energy is on that same path, which needn't be the lowest by the other methods. These calculations missed their check against measurements. ωB97M-V's barriers are 13 kJ/mol (17%) off on average for molecules in water, and order 49 of 53 clearly different pairs rightly, but its differences are about as far off as the measured ones are large. Against films' etch rates it's 27 kJ/mol (30%) off for Si, Ge and their compounds, and 44 (54%) too low for metals' oxides. It orders only 24 of 35 clear pairs of films rightly, and wrongly makes nitride faster than silica in dilute HF, and Ge slower than Si in H₂O₂."], "members": [{"member": "SiH₂(SiH₃)–SiH₃", "note": "Direct.", "ωB97M-V": 149.9, "PBE0-D3(BJ)": 145.7, "r²SCAN-D4": 147.5, "LC-ωPBE-D3(BJ)": 157.4, "CCSD(T)": 164.0, "ωB97M-V in C-PCM": 151.6}, {"member": "Si(SiH₃)F₂–SiH₃", "note": "Associative.", "ωB97M-V": 107.5, "PBE0-D3(BJ)": 106.4, "r²SCAN-D4": 105.5, "LC-ωPBE-D3(BJ)": 121.1, "CCSD(T)": 109.7, "ωB97M-V in C-PCM": 110.0}], "agreement": {"margin": 4.0, "all methods": {"on_each_member's_sign": {"agree": 2, "disagree": 0}, "on_each_pair's_order": {"agree": 1, "disagree": 0}}, "PBE0-D3(BJ) against ωB97M-V": {"on_each_member's_sign": {"agree": 2, "disagree": 0}, "on_each_pair's_order": {"agree": 1, "disagree": 0}, "mean_difference": -2.65, "mean_absolute_difference_as_percent_of_the_mean_size": 2.1, "mean_absolute_difference_in_changes_between_members_as_percent_of_their_mean_size": 7.3}, "r²SCAN-D4 against ωB97M-V": {"on_each_member's_sign": {"agree": 2, "disagree": 0}, "on_each_pair's_order": {"agree": 1, "disagree": 0}, "mean_difference": -2.2, "mean_absolute_difference_as_percent_of_the_mean_size": 1.7, "mean_absolute_difference_in_changes_between_members_as_percent_of_their_mean_size": 0.9}, "LC-ωPBE-D3(BJ) against ωB97M-V": {"on_each_member's_sign": {"agree": 2, "disagree": 0}, "on_each_pair's_order": {"agree": 1, "disagree": 0}, "mean_difference": 10.5, "mean_absolute_difference_as_percent_of_the_mean_size": 8.2, "mean_absolute_difference_in_changes_between_members_as_percent_of_their_mean_size": 14.4}, "CCSD(T) against ωB97M-V": {"on_each_member's_sign": {"agree": 2, "disagree": 0}, "on_each_pair's_order": {"agree": 1, "disagree": 0}, "mean_difference": 8.15, "mean_absolute_difference_as_percent_of_the_mean_size": 6.3, "mean_absolute_difference_in_changes_between_members_as_percent_of_their_mean_size": 28.1}, "ωB97M-V in C-PCM against ωB97M-V": {"on_each_member's_sign": {"agree": 2, "disagree": 0}, "on_each_pair's_order": {"agree": 1, "disagree": 0}, "mean_difference": 2.1, "mean_absolute_difference_as_percent_of_the_mean_size": 1.6, "mean_absolute_difference_in_changes_between_members_as_percent_of_their_mean_size": 1.9}}}, {"quantity": "the path's highest free energy above the separate reactants at 25 °C, in kJ/mol", "methods_and_checks": ["Each cluster is a free molecule, whose name gives the bond that breaks after a dash, or as atoms 1 and 2 of its SMILES, and one step's rate isn't a film's etch rate. The functionals' values are def2-TZVPD single points by PySCF 2.15.1, in SMD water unless another continuum is named, on B3LYP-D4's structures, which a learned potential proposed, and with B3LYP-D4's vibrations. Any CCSD(T) is Psi4 1.11's DLPNO, with MP2's correction to the basis limit and ωB97M-V's solvation. The separate reactants are the cluster alone, and the etchant with its waters, each at 1 mol/L but for water, which is pure. Every method's barrier is along the path whose top is the lowest found by ωB97M-V, though it may start from a minimum beside that path, and every method's highest free energy is on that same path, which needn't be the lowest by the other methods. These calculations missed their check against measurements. ωB97M-V's barriers are 13 kJ/mol (17%) off on average for molecules in water, and order 49 of 53 clearly different pairs rightly, but its differences are about as far off as the measured ones are large. Against films' etch rates it's 27 kJ/mol (30%) off for Si, Ge and their compounds, and 44 (54%) too low for metals' oxides. It orders only 24 of 35 clear pairs of films rightly, and wrongly makes nitride faster than silica in dilute HF, and Ge slower than Si in H₂O₂."], "members": [{"member": "SiH₂(SiH₃)–SiH₃", "ωB97M-V": 149.9, "PBE0-D3(BJ)": 145.7, "r²SCAN-D4": 147.5, "LC-ωPBE-D3(BJ)": 157.4, "CCSD(T)": 164.0, "ωB97M-V in C-PCM": 151.6}, {"member": "Si(SiH₃)F₂–SiH₃", "ωB97M-V": 90.9, "PBE0-D3(BJ)": 92.5, "r²SCAN-D4": 87.0, "LC-ωPBE-D3(BJ)": 103.3, "CCSD(T)": 107.1, "ωB97M-V in C-PCM": 97.1}], "agreement": {"margin": 4.0, "all methods": {"on_each_member's_sign": {"agree": 2, "disagree": 0}, "on_each_pair's_order": {"agree": 1, "disagree": 0}}, "PBE0-D3(BJ) against ωB97M-V": {"on_each_member's_sign": {"agree": 2, "disagree": 0}, "on_each_pair's_order": {"agree": 1, "disagree": 0}, "mean_difference": -1.3, "mean_absolute_difference_as_percent_of_the_mean_size": 2.4, "mean_absolute_difference_in_changes_between_members_as_percent_of_their_mean_size": 9.8}, "r²SCAN-D4 against ωB97M-V": {"on_each_member's_sign": {"agree": 2, "disagree": 0}, "on_each_pair's_order": {"agree": 1, "disagree": 0}, "mean_difference": -3.15, "mean_absolute_difference_as_percent_of_the_mean_size": 2.6, "mean_absolute_difference_in_changes_between_members_as_percent_of_their_mean_size": 2.5}, "LC-ωPBE-D3(BJ) against ωB97M-V": {"on_each_member's_sign": {"agree": 2, "disagree": 0}, "on_each_pair's_order": {"agree": 1, "disagree": 0}, "mean_difference": 9.95, "mean_absolute_difference_as_percent_of_the_mean_size": 8.3, "mean_absolute_difference_in_changes_between_members_as_percent_of_their_mean_size": 8.3}, "CCSD(T) against ωB97M-V": {"on_each_member's_sign": {"agree": 2, "disagree": 0}, "on_each_pair's_order": {"agree": 1, "disagree": 0}, "mean_difference": 15.1, "mean_absolute_difference_as_percent_of_the_mean_size": 12.6, "mean_absolute_difference_in_changes_between_members_as_percent_of_their_mean_size": 3.6}, "ωB97M-V in C-PCM against ωB97M-V": {"on_each_member's_sign": {"agree": 2, "disagree": 0}, "on_each_pair's_order": {"agree": 1, "disagree": 0}, "mean_difference": 3.95, "mean_absolute_difference_as_percent_of_the_mean_size": 3.3, "mean_absolute_difference_in_changes_between_members_as_percent_of_their_mean_size": 7.6}}}, {"quantity": "the free energy of the whole reaction with the neutral reagent, between separate molecules with no explicit water at 25 °C, in kJ/mol", "methods_and_checks": ["Each cluster is a free molecule, whose name gives the bond that breaks after a dash, or as atoms 1 and 2 of its SMILES, and one step's rate isn't a film's etch rate. The functionals' values are def2-TZVPD single points by PySCF 2.15.1, in SMD water unless another continuum is named, on B3LYP-D4's structures, which a learned potential proposed, and with B3LYP-D4's vibrations. Any CCSD(T) is Psi4 1.11's DLPNO, with MP2's correction to the basis limit and ωB97M-V's solvation. The separate reactants are the cluster alone, and the etchant with its waters, each at 1 mol/L but for water, which is pure.", "Against eight measured equilibria, ωB97M-V's net reactions are 28 kJ/mol (109%) too favourable for the four in which HF replaces a borate's OH, and 6 (47%) off on average for the rest."], "members": [{"member": "SiH₂(SiH₃)–SiH₃", "ωB97M-V": -33.5, "PBE0-D3(BJ)": -15.9, "r²SCAN-D4": -24.5, "LC-ωPBE-D3(BJ)": -22.4, "CCSD(T)": -27.5, "ωB97M-V in C-PCM": -32.5}, {"member": "Si(SiH₃)F₂–SiH₃", "ωB97M-V": -93.8, "PBE0-D3(BJ)": -76.0, "r²SCAN-D4": -85.7, "LC-ωPBE-D3(BJ)": -84.1, "CCSD(T)": -89.4, "ωB97M-V in C-PCM": -92.3}], "agreement": {"margin": 4.0, "all methods": {"on_each_member's_sign": {"agree": 2, "disagree": 0}, "on_each_pair's_order": {"agree": 1, "disagree": 0}}, "PBE0-D3(BJ) against ωB97M-V": {"on_each_member's_sign": {"agree": 2, "disagree": 0}, "on_each_pair's_order": {"agree": 1, "disagree": 0}, "mean_difference": 17.7, "mean_absolute_difference_as_percent_of_the_mean_size": 27.8, "mean_absolute_difference_in_changes_between_members_as_percent_of_their_mean_size": 0.3}, "r²SCAN-D4 against ωB97M-V": {"on_each_member's_sign": {"agree": 2, "disagree": 0}, "on_each_pair's_order": {"agree": 1, "disagree": 0}, "mean_difference": 8.55, "mean_absolute_difference_as_percent_of_the_mean_size": 13.4, "mean_absolute_difference_in_changes_between_members_as_percent_of_their_mean_size": 1.5}, "LC-ωPBE-D3(BJ) against ωB97M-V": {"on_each_member's_sign": {"agree": 2, "disagree": 0}, "on_each_pair's_order": {"agree": 1, "disagree": 0}, "mean_difference": 10.4, "mean_absolute_difference_as_percent_of_the_mean_size": 16.3, "mean_absolute_difference_in_changes_between_members_as_percent_of_their_mean_size": 2.3}, "CCSD(T) against ωB97M-V": {"on_each_member's_sign": {"agree": 2, "disagree": 0}, "on_each_pair's_order": {"agree": 1, "disagree": 0}, "mean_difference": 5.2, "mean_absolute_difference_as_percent_of_the_mean_size": 8.2, "mean_absolute_difference_in_changes_between_members_as_percent_of_their_mean_size": 2.7}, "ωB97M-V in C-PCM against ωB97M-V": {"on_each_member's_sign": {"agree": 2, "disagree": 0}, "on_each_pair's_order": {"agree": 1, "disagree": 0}, "mean_difference": 1.25, "mean_absolute_difference_as_percent_of_the_mean_size": 2.0, "mean_absolute_difference_in_changes_between_members_as_percent_of_their_mean_size": 0.8}}}]}